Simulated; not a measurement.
{"formula": "LaFe2SiP", "space_group": "I4mm", "property": "magnetic ordering temperature, exchange couplings and magnons", "method": {"name": "r²SCAN linear response, with a classical Monte Carlo", "program": "The DFT code and UppASD 6.0.2"}, "notes": ["These values belong to the calculated collinear order, which may well not be the real one, and another order would have others.", "The spins are turned slightly, with all the electrons free to relax, and the energy is mapped on E = −Σ J e·e over pairs of unit vectors, so a positive J favours parallel spins.", "The Curie–Weiss temperature is much rougher than an ordering temperature, and can have the wrong sign where couplings compete.", "A coupling's neighbours are the number of such pairs that an atom of its first site has, on average.", "The remaining notes are on the crystal's structure and ground state.", "r²SCAN puts the magnetic metals Cr, Fe and Co too low in energy beside many of their compounds, so one that has been made can seem unstable, most of all where that element is among its competing phases.", "r²SCAN can give a metal moments that are too large, or that the real one lacks, and can choose the wrong order."], "caution": "Some of these results are doubtful; see the notes after them.", "structure": {"cell": {"a": 4.011, "c": 10.325}, "sites": [["La", "2a", 0, 0, 0], ["Fe", "4b", 0, 0.5, 0.2433], ["Si", "2a", 0, 0, 0.3596], ["P", "2a", 0, 0, 0.6324]], "relaxed_in": "r²SCAN", "starting_structure": "a calculated one from the Open Quantum Materials Database"}, "values": {"neel_temperature_K": 323, "mean_field_temperature_K": 492, "curie_weiss_temperature_K": -672, "model_keeps_the_order": true, "magnon_bandwidth_meV": 424, "fastest_magnon_speed_km_per_s": 110, "slowest_magnon_speed_km_per_s": 45, "mean_spins_with_what_they_induce_μB": {"Fe": 2.15}, "chief_couplings": [{"pair": "Fe–Fe", "distance_Å": 2.84, "neighbours": 2, "spins": "opposed", "J_meV": -65.8}, {"pair": "Fe–Fe", "distance_Å": 2.84, "neighbours": 2, "spins": "parallel", "J_meV": 39.4}, {"pair": "Fe–Fe", "distance_Å": 4.01, "neighbours": 4, "spins": "opposed", "J_meV": -31.9}, {"pair": "Fe–Fe", "distance_Å": 5.16, "neighbours": 2, "spins": "opposed", "J_meV": 8.2}, {"pair": "Fe–Fe", "distance_Å": 5.67, "neighbours": 2, "spins": "parallel", "J_meV": -8.1}, {"pair": "Fe–Fe", "distance_Å": 5.67, "neighbours": 2, "spins": "parallel", "J_meV": 1.6}, {"pair": "Fe–Fe", "distance_Å": 5.89, "neighbours": 4, "spins": "opposed", "J_meV": -5.5}, {"pair": "Fe–Fe", "distance_Å": 5.89, "neighbours": 4, "spins": "parallel", "J_meV": -0.6}, {"pair": "Fe–Fe", "distance_Å": 6.54, "neighbours": 8, "spins": "parallel", "J_meV": 3.5}]}, "ground_state": {"method": "r²SCAN", "program": "dft", "energy_above_hull_meV_per_atom": 182, "magnetic_order": "antiferromagnetic"}, "notes_on_the_results": {"notes": ["With all its spins parallel, the crystal lies 71 meV per spin above this order in r²SCAN, which is far less than in the model. So its spins don't follow the model, and none of these values can be relied on.", "In this calculation it is a metal.", "All of one atom's couplings add up to: Fe +342 meV. In such a sum each counts as positive where it favours this order. The model fades them out between 12 and 24 Å, and each sum is of the faded ones, though the chief couplings are given whole. Pairs that the crystal's symmetry relates have different couplings in this order, which no Heisenberg model on a rigid lattice would give. One cause may be that the order strains the cell, so that the pairs' lengths differ from those listed by up to 0.07 Å. The couplings are therefore averaged for all but the magnons, and then add up to: Fe +127 meV. In the model, parallel spins lie 150 meV per spin above this order, with the structure held.", "In the model this order is stable against every small turn, so no spiral, canting or other order lies lower.", "Couplings that oppose this order cancel 47% of those that favour it. The Monte Carlo's figure is sensitive to errors in that share.", "The magnons are from linear spin-wave theory without anisotropy. The higher magnons would be broadened by the electrons' spin flips.", "The response is on a k-mesh of 675 points, with a smearing of 0.1 eV.", "A metal's distant couplings converge slowly. In our test on 142 metals of up to 16 atoms, by the force theorem, a k-mesh 1.5 times as fine, with the couplings faded out by 36 Å, changed the mean-field temperature by a median 1%. It changed those stiffnesses and magnon speeds that we would give as values by a median 3%, and one in ten by over 14%, and it reversed the order's stability against small turns in 9 of the metals.", "The remaining notes are on the crystal's structure and ground state.", "In its magnetic order, a distortion strains the crystal by up to 1.2%, which is averaged out in the structure that is given."]}, "run_times": {"this_property": ["r²SCAN single point (10 atoms, 96 k-points, spin-polarised, light settings): 9 s on 4 vCPUs (AMD EPYC).", "r²SCAN single point with exchange couplings (10 atoms, 675 k-points, spin-polarised): 14 min on 16 vCPUs (Intel Xeon).", "UppASD, classical Heisenberg Monte Carlo temperature scan with the model's ground state and spin waves (4 spins and 2,824 couplings per cell, supercells of some thousands of spins): 6.5 min on 4 vCPUs (AMD EPYC).", "Together these used 4.2 vCPU-hours."]}}